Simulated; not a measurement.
{"film": "amorphous In–Si oxide (In:Si = 5:1)", "defect": "an oxygen vacancy", "series": "Oxygen vacancies in amorphous In–Si oxide (In:Si = 5:1), from site to site", "method": "Plane-wave PAW DFT in our DFT code, at the one k-point (¼, ¼, ¼) and at the film's own fixed lattice. r²SCAN found the structures, with the middle of a smooth cutoff at 330 eV in the searches and then at 540 eV. HSE06, DD-PBE0 and HISS are single points at those structures, at 510 eV. DD-PBE0 has 1/ε∞ = 0.274 of exact exchange, by the film's calculated ε∞, and HISS is a double range-separated hybrid. An even number of electrons was relaxed without spin, and then tested for a lower magnetic state in r²SCAN, but in the hybrids only at saddles with a narrow gap. \"HSE06, relaxed\" is no single point, but has each structure converged again in HSE06. At each charge DFT relaxed starting structures about the site, and for a full shell that stayed there a learned potential proposed more. The lowest form at the site was taken, which needn't be the lowest in the cell. Where hops were searched, it then settled, step by step, into any lower minimum that it reaches with its electrons kept, either over less than 0.2 eV or, if that minimum is no hop away, by a way no higher than its lowest hop. Values are for the settled form unless they say otherwise. A vacancy lies at that O site of the perfect film which is left over when all O are matched to those by the least movement, so it can move while trapped electrons stay on some of the same metals. An ionised one often settles at another site, and its main level then includes that move. Annealing, which wasn't done, would let an ionised one find lower sites and the glass close up further about it, and so raise its levels. Where no other start held two electrons, some moved metals or an O by 1 to 3 Å to make room for them, and how fast such a form arises is unknown. A formation energy has the Fermi level at the conduction edge, counts O from ½O₂ and H from ½H₂ at rest, and has Kumagai and Oba's correction for a charge's images. A level (q/q′) is the Fermi level at which those charges tie. Levels are counted from the same method's conduction edge in the perfect cell, with its atoms at rest, so a negative one is in the gap and a positive one in the band. That edge is at Γ, from a 2×2×2 mesh. Electrons that spread over more than a quarter of the atoms are the band's, and give no value. Atoms' shares and charges, lengths and harmonic wavenumbers are r²SCAN's. A free energy adds the ideal gas and three modes for each atom that comes or goes, and no other change in the film's vibrations or edges. To see whether the glass itself had relaxed, each full shell's form was undone, with any missing O put back in the best of up to 25 holes. A form one hop away wasn't, and may include such a gain. It's the end of one of the lowest few hops, and others may end lower. A metal counts as bonded to O and to H within 2.65 and 2.45 Å for In and 2.15 and 1.95 Å for Si. A bond to O is broken or made if it passes that by 0.15 Å on both sides. Coordinates are in Å from the O, the vacant site, the H or the middle of two H.", "film's_making": "The film is modelled by 6 cubic and periodic cells of 155 atoms, with no surface and no hydrogen of their own. They're fully oxidised (In at +3, Si at +4), so no cation dopes them, and they have no carriers. A learned potential cooled each from a melt, at 30 K/ps from 1,900 to 700 K, at no pressure. Its cations began mixed at random, and cells so small can't show whether they would separate. r²SCAN relaxed the cells to zero pressure, though a cube keeps a shear stress, mostly of 1 to 2 GPa, and aged them: it put a vacancy (neutral, and +2) or a proton at each O, or a hydride beside each metal atom, relaxed, undid that and relaxed again, and kept forms that were over 0.04 eV lower with no O–O or metal–metal bond. A wider search can still find lower ones. A sputtered or ALD film isn't made so, and its structure may differ.", "known_errors": "A random sample of defects was repeated, across some tens of amorphous oxides of In or Sn with various other cations. At the same structures, 34 r²SCAN levels differed in VASP by 0.03 eV, and 70 formation energies by 0.05 (root mean squares; 2 and 4% of the gap). From each method's conduction edge, 136 levels lay on average 0.53 eV higher in r²SCAN than in the RPA with G₀W₀'s edge, and 0.38 higher in HSE06 (20 and 14% of G₀W₀'s gap). DD-PBE0's and HISS's differed from the RPA's by 2 and 4% of it (root mean squares), though their gaps are 19 and 23% wider. None of those was a one-electron level, or that of a hydroxyl's own search. The following tests are of the same methods in amorphous In–Ga–Zn oxides, and not in this film. At 34 sites r²SCAN's search was repeated with twice the effort and another seed. Of their 60 forms, 49 kept their energy within 0.05 eV. Seven came out lower, by up to 0.4 eV (about 30% of r²SCAN's gap), and four higher, by up to 0.75. Forms in five compositions were relaxed again in cells eight times as large, in r²SCAN at the lower cutoff and with no new search. Some bare vacancies then gave their electrons to the band, and fell by 0.4 to 1.5 eV (30% of r²SCAN's gap or more), so the small cell can hold forms that a film wouldn't. They were all three neutral ones whose filled level lay within 0.3 eV of the conduction edge, three of 13 from there to 0.7, and seven of nine at +1 within 0.6, but none of 13 deeper forms. With electrons kept at the defect, 39 levels moved by 0.05 eV (root mean square; 4% of that gap), and 81 formation energies by 0.06, but 20 others, in which more than five atoms move over 0.5 Å, by 0.18 (15%). Where the ionised vacancy barely stays at its site, how far it settles depends on the search. ", "lab_check": "Nothing that this method gives for defects in this film has been checked against measurements. Against six measured amorphous oxides with Sn or Mg, HSE06's gaps were on average 31% too narrow, and HISS's and DD-PBE0's 12 and 15% off (root mean squares). What follows is of the same method in oxides of In, Ga and Zn alone. We found no measured thermodynamic level or formation energy of this defect in an amorphous film, so those and their trends with composition are unchecked. In crystalline ZnO, each method makes the vacancy deep, with no stable +1 charge, as is observed. Its filled level's depth there was 32% (1.0 eV) less than its absorption peak's energy in HSE06, which misses our bar of 0.8 eV, and 9 to 11% less in DD-PBE0 and HISS. With no bar set, 53 neutral vacancies' filled levels in amorphous InGaZnO₄ were compared with the mean optical depths of states in two sorts of transistor, which were put down to vacancies only by comparison with DFT. On average HSE06's were 17 and 31% too shallow, DD-PBE0's 36 and 13% too deep, and HISS's within 15%. HSE06's gap of amorphous InGaZnO₄ is 21% under measured ones, and DD-PBE0's and HISS's are 8 to 9% over.", "cell": {"atoms": "In50 Si10 O95", "side_Å": 12.62, "film's_density_g/cm³": 6.14}, "site": "cell 6, site 119 (In2Si), an O that was chosen at random, apart from its cell's others", "that_O_in_the_perfect_film": {"its_metals_(and_how_many_O_each_has)": "Si at 1.61 Å (4 O), In at 2.18 Å (6 O), In at 2.24 Å (6 O)", "Bader_charge_e": -1.54, "electron's_potential_energy_over_the_mean_at_O_eV": -0.14, "atoms_within_3.5_Å_xyz": "O 0.00 0.00 0.00; Si 1.35 0.83 0.30; In -2.10 0.45 0.35; In -0.20 -1.71 -1.42; O 1.18 1.42 1.82; O 0.08 -0.13 -2.74; O 2.76 -0.04 0.30; O 1.82 2.00 -0.75; O -2.34 -1.28 -0.97; O -2.11 -1.19 1.78; O -2.20 1.70 -1.46; O 1.62 -2.52 1.39; O 1.97 -1.98 -1.87; O -0.72 -3.30 -0.09; O -2.10 2.08 1.67"}, "cell's_gap_eV": {"r²SCAN": 1.28, "HSE06": 2.3, "DD-PBE0": 3.24, "HISS": 3.28, "HSE06, relaxed": 2.37}, "calculated_static_permittivity_in_the_correction": 13.7, "charges": [{"charge": "+2", "starting_structures": "23, of which 23 went to another place or bonding", "has_settled_at_another_O_site": {"its_metals_(and_how_many_O_each_has)": "In at 2.01 Å (5 O), In at 2.10 Å (6 O), In at 2.31 Å (6 O)", "Bader_charge_e": -1.24, "electron's_potential_energy_over_the_mean_at_O_eV": 0.66}, "from_the_chosen_site_Å": 3.99, "film's_change": {"furthest_move": "O by 2.83 Å", "move_over_0.5_Å": "8 O and 4 In", "bonds_broken": "12 In–O", "bonds_made": "9 In–O and 1 Si–O"}, "atoms_within_3.5_Å_xyz": "In 1.00 0.31 -1.49; O -0.28 1.80 -0.83; O 0.35 0.41 2.02; O 1.52 -1.55 -0.66; In -2.19 1.47 -0.17; O 2.41 1.68 -0.30; In 2.15 1.45 1.75; O -2.07 -1.77 1.58; In -0.36 -1.61 2.70; Si 1.35 -2.94 0.16; O -0.34 -0.31 -3.30; O -2.10 -2.20 -1.55; O 1.33 -2.60 1.78; O -2.57 1.32 1.90", "formation_energy_eV": {"r²SCAN": 1.28, "HSE06": 1.37, "DD-PBE0": 2.19, "HISS": 2.34, "HSE06, relaxed": 1.41}, "of_which_the_images'_correction_in_r²SCAN_eV": 0.22}, {"charge": "+1", "starting_structures": "4, of which 2 gave electrons to the conduction band", "trapped_electrons": {"of_the_highest_filled_level": "Si with 3 O has 37% (and gains 0.74 e)"}, "film's_change": {"furthest_move": "O by 0.62 Å", "move_over_0.5_Å": "2 O", "bonds_broken": "1 In–O", "bonds_made": "1 In–O"}, "trapped_electrons'_Kohn–Sham_level_eV": {"r²SCAN": -0.83, "HSE06": -1.39, "DD-PBE0": -2.25, "HISS": -2.07, "HSE06, relaxed": -1.45}, "formation_energy_eV": {"r²SCAN": 5.33, "HSE06": 5.41, "DD-PBE0": 5.87, "HISS": 6.26, "HSE06, relaxed": 5.41}, "of_which_the_images'_correction_in_r²SCAN_eV": 0.11}, {"charge": "0", "starting_structures": "28, of which 6 gave electrons to the conduction band", "trapped_electrons": {"of_the_highest_filled_level": "Si with 3 O has 22% (and gains 0.99 e), In with 4 O has 13% (and gains 0.44 e)", "closest_of_those_metals": "Si–In at 2.62 Å, against 3.44 in the perfect film"}, "film's_change": {"furthest_move": "In by 0.96 Å", "move_over_0.5_Å": "3 In and 8 O", "bonds_broken": "12 In–O", "bonds_made": "4 In–O"}, "atoms_within_3.5_Å_xyz": "In 0.10 -1.21 -0.63; Si 1.36 0.85 0.37; O 0.08 -0.03 -2.44; O 1.07 1.32 1.91; O -2.21 -1.04 -0.79; In -2.48 0.64 0.51; O 1.82 2.13 -0.59; O 2.88 0.14 0.48; O -2.11 -1.04 1.81; O 2.02 -1.87 -1.53; O -2.26 1.80 -1.33; O 1.54 -2.43 1.39; O -0.64 -3.16 -0.20", "trapped_electrons'_Kohn–Sham_level_eV": {"r²SCAN": -1.05, "HSE06": -1.74, "DD-PBE0": -2.61, "HISS": -2.42}, "formation_energy_eV": {"r²SCAN": 5.0, "HSE06": 4.71, "DD-PBE0": 4.76, "HISS": 5.12}, "a_lower_form_one_hop_away": {"hop": "the vacancy moves", "barrier_in_r²SCAN_eV": 0.63, "formation_energy_eV": {"r²SCAN": 3.24, "HSE06": 3.01, "DD-PBE0": 3.06, "HISS": 3.44}}}], "level_(+2/0)_from_the_conduction_edge_eV": {"r²SCAN": 1.86, "HSE06": 1.67, "DD-PBE0": 1.29, "HISS": 1.39}, "that_level_with_the_lower_forms_one_hop_away_eV": {"r²SCAN": 0.98, "HSE06": 0.82, "DD-PBE0": 0.43, "HISS": 0.55}, "stable_charge_at_the_conduction_edge,_before_any_hop": {"r²SCAN": "+2", "HSE06": "+2", "DD-PBE0": "+2", "HISS": "+2"}, "those_methods_agree_on_it": true, "levels_with_every_charge_at_the_chosen_site_eV": {"(+1/0)": {"r²SCAN": -0.33, "HSE06": -0.7, "DD-PBE0": -1.1, "HISS": -1.13}}, "notes": ["At charge 0, relaxing in HSE06 led to another structure, with a move of 0.5 Å, so that has no value."], "note_on_the_runs": "A run of rough relaxations has up to four, with the time of all and the steps of the longest.", "run_times": ["rough r²SCAN relaxations of a search, in our DFT code, 34 runs (154 to 155 atoms): 65 to 2,550 s each on 4 vCPUs (AMD EPYC, Intel Xeon).", "relaxations with a learned potential, and not DFT (154 atoms): 6 s on one shared H100.", "r²SCAN relaxation and single point, in our DFT code, 4 runs (154 to 155 atoms): 182 to 368 s each on 8 vCPUs (AMD EPYC, Intel Xeon).", "single points in HSE06, DD-PBE0, HISS, with the search for lower states, in our DFT code, 4 runs (154 to 155 atoms): 35 to 140 s each on one H100.", "HSE06 relaxation and single point, in our DFT code, 4 runs (154 to 155 atoms): 22 to 86 s each on one H100.", "the molecule O₂ in each method, in our DFT code (2 atoms): 195 s on 8 vCPUs (AMD EPYC).", "r²SCAN force constants by finite differences, in our DFT code (155 atoms): 464 s on 8 vCPUs (Intel Xeon).", "single points in r²SCAN, HSE06, DD-PBE0, HISS, with the search for lower states, in our DFT code (155 atoms): 106 s on one H100.", "single points in HSE06, with the search for lower states, in our DFT code (155 atoms): 36 s on one H100."]}